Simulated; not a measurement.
{"film": "amorphous Si₂N₂O", "guest": "Li", "method": "Plane-wave PAW DFT in our DFT code, at Γ, in fixed periodic cells with one added atom of the guest. Many starts were proposed by a learned potential, and r²SCAN found every structure here, with a cutoff of 330 eV, coarse grids and a held total spin. Energies are single points at those structures, with a free spin and the program's search for lower electronic states, in r²SCAN, r²SCAN+rVV10 and PBEsol at 570 eV, and in HSE06 and DD-PBE0 at 510 eV. (The cutoffs are smooth, and the program's warnings quote their upper ends, 10% higher.) Another method may prefer another site, spin or path than r²SCAN's. DD-PBE0 is PBE0 with 1/ε∞ of exact exchange, here 0.3. A full shell with a wide gap was tested for a magnetic state only in r²SCAN. There is no spin–orbit coupling, and no thermal or zero-point term. A cell's highest filled and lowest empty Kohn–Sham levels are given where they lie at the guest, shifted for its images, which can put them outside the gap.", "cells": "The film is modelled by 6 periodic cells, with no surface, which were chosen from 32 for a low energy, a wide gap and few dangling bonds. First the learned potential PET-MAD-S 1.6 quenched 1 from the melt at a median rate of about 60 K/ps, with springs to keep hot anions from pairing; learned NEP potentials quenched 5 from the melt at a median rate of about 4 K/ps and a chosen density, with springs against gas molecules, and the learned PET-MAD-S 1.6 annealed those. r²SCAN, in an earlier build of our DFT code, then aged each by keeping whichever of over 100 local disturbances lowered it, and r²SCAN+rVV10 relaxed it to zero stress. This record uses 3 of them.", "check_against_measurements": "We found no measured energy of solution or charge level to check these against. Ten ions' bonds in silica, two silicate glasses and As₂Se₃ were a mean of 3.7% from those in X-ray absorption, and mostly too long, which missed our mark of 3%. The measured ions have compensating charges nearby, which these lack, and six are in a glass of another composition.", "known_errors": "Cells scatter by a median 0.14 eV, and in 10 trials another seed's first search moved the stablest energy by a mean of 0.15 eV (each about 6% of a typical one), and at worst by 0.65 eV. In cells four times as large, 9 energies at charge +1 moved by a mean of 0.02 eV (about 1%), 16 at +2 by 0.10 eV (2%), and 10 at higher charges by 0.25 eV (5%), and at worst by 0.53 eV. About a tenth of charged sites have a potential that is centred away from the guest, and can be further off. VASP's r²SCAN, at the same structures, differed from 21 energies of solution by a mean of 0.04 eV (1.5%). A search twice as hard found a site over 0.1 eV lower for 16 of 81 charges, and ended that much higher for 3. Real films have rarer and deeper sites, and other defects, than a few small cells do, and their density may differ.", "film_alone": {"atoms_in_a_cell": {"N": 44, "O": 22, "Si": 44}, "density_g_per_cm3": 2.84, "r²SCAN_permittivity_at_Γ_as_a_median_of_three_cells": {"static": 6.3, "optical": 3.3}, "gap_at_Γ_eV": {"r²SCAN": 3.74, "r²SCAN+rVV10": 3.68, "PBEsol": 3.19, "HSE06": 4.68, "DD-PBE0": 5.89}, "flaws_summed_over_these_cells": {"O with 3 bonds": 1, "Si with 5 bonds": 1, "N with 4 bonds": 1, "N with 2 bonds": 1}}, "definitions": "An energy of solution is that of moving one atom from its own crystal (bcc Li, relaxed in each semilocal method on a dense mesh), or from the vacuum, to the lowest site found in a cell. Any electrons go to or from the middle of that method's gap. A real contact sets another Fermi level, and each eV higher adds the charge × 1 eV, so a negative energy needn't mean that the metal dissolves. A charge is the whole cell's, and needn't be the guest's oxidation state. Its images are corrected by Kumagai and Oba's scheme. Charges from 0 to +1 were tried. A learned potential relaxed over 100 starts in a cell, in its voids and its bonds, and at each charge r²SCAN relaxed the lowest few and some others. In cell 1 r²SCAN also started from low sites found there for Sr. The guest replaces no atom, so a slow reaction with the film could end lower. A charge has values only if r²SCAN leaves no loose electron, hole or spin in the film in at least half of the cells, though the film's own bonds may take up or give a pair of electrons. A level under 0 or over the gap lies in a band. Two of the film's atoms count as bonded up to 0.33 Å over their covalent radii's sum, unless both are Si, Ge, B or P and they share two or more N, O or C neighbours. A bond is listed as broken or made only if their distance also changes by over 0.5 Å, and a metal's contacts with metals, Si or Ge aren't listed.", "stablest_charge_at_mid-gap": {"r²SCAN": "+1", "r²SCAN+rVV10": "+1", "PBEsol": "+1", "HSE06": "+1", "DD-PBE0": "+1"}, "its_mean_energy_of_solution_eV": {"from_its_crystal": {"r²SCAN": -1.48, "r²SCAN+rVV10": -1.57, "PBEsol": -1.51}, "from_the_free_atom": {"r²SCAN": -3.06, "r²SCAN+rVV10": -3.19, "PBEsol": -3.19, "HSE06": -3.16, "DD-PBE0": -3.21}}, "references'_moments_μB": {"the_free_atom": 1.0}, "mean_charge_levels_over_the_valence_edge_eV": {"r²SCAN": {"+1/0": 2.37}, "r²SCAN+rVV10": {"+1/0": 2.33}, "PBEsol": {"+1/0": 2.14}, "HSE06": {"+1/0": 3.15}, "DD-PBE0": {"+1/0": 3.84}}, "methods_agree_on": {"the_stablest_charge": true, "the_sign_from_its_crystal": true, "the_sign_from_the_free_atom": true}, "by_charge": {"0": {"mean_from_its_crystal_eV": {"r²SCAN": -0.99, "r²SCAN+rVV10": -1.08, "PBEsol": -0.96}, "mean_from_the_free_atom_eV": {"r²SCAN": -2.56, "r²SCAN+rVV10": -2.7, "PBEsol": -2.64, "HSE06": -2.35, "DD-PBE0": -2.32}, "r²SCAN_lowest_sites": {"cell 1": {"from_its_crystal_eV": -0.54, "film's_bonds_changed": {"broken": {"Si–O": 1}, "made": {"Si–O": 1}}, "neighbours_Å": "O 1.88, O 2.00", "guest's_Bader_charge_e": 0.93, "cell's_moment_μB": 1.0, "guest's_Hirshfeld_moment_μB": 0.01, "highest_filled_level": {"over_the_film's_valence_edge_eV": 1.84, "share_on_the_guest": 0.0}, "atoms_within_3.6_Å_of_the_guest_xyz": "O -0.07 0.88 1.66; O -0.38 1.90 -0.50; O 0.33 -2.45 -0.71; O 1.80 0.16 -2.02; Si 0.38 2.58 0.84; N 2.01 2.04 0.95; N -2.95 -0.69 -1.20; N 3.39 -0.27 0.32; Si -1.32 2.80 -1.47; Si -0.51 1.65 2.99; Si -1.13 -3.11 -1.12; Si 3.29 0.39 -1.28; Si 3.09 0.86 1.59"}, "cell 2": {"from_its_crystal_eV": -1.51, "film's_bonds_changed": {"broken": {"Si–O": 1}}, "neighbours_Å": "O 1.85, N 2.14, N 2.21, O 2.25", "guest's_Bader_charge_e": 0.91, "cell's_moment_μB": 1.0, "atoms_within_3.6_Å_of_the_guest_xyz": "O 0.29 -1.66 -0.76; N 2.07 0.09 -0.55; N -1.67 1.05 0.99; O -0.66 1.53 -1.51; O 1.50 0.98 1.84; Si -1.82 2.10 -0.46; Si 2.18 -1.72 -0.67; Si 2.65 1.09 0.70; Si -3.23 0.33 0.55; Si 2.59 0.69 -2.05; Si 0.24 -2.85 -1.87; Si -1.46 1.63 2.63; Si -0.18 1.50 -3.13; N 2.46 -2.44 0.88"}, "cell 3": {"from_its_crystal_eV": -0.91, "film's_bonds_changed": {"broken": {"Si–N": 2, "Si–O": 1}, "made": {"Si–N": 2, "Si–O": 1}}, "neighbours_Å": "N 1.95, N 2.19, N 2.35", "guest's_Bader_charge_e": 0.91, "cell's_moment_μB": 1.0, "atoms_within_3.6_Å_of_the_guest_xyz": "N 0.84 1.68 -0.52; N -0.89 0.59 1.91; N 0.98 -1.21 -1.75; N -2.76 0.12 -0.26; Si -2.52 0.49 1.43; N -1.14 0.82 -2.58; Si 2.46 1.61 -0.15; Si -0.03 2.98 -0.02; N 0.53 -1.88 2.31; Si -2.33 1.35 -1.43; Si 0.32 -0.11 -3.04; Si 2.64 -1.16 -1.09; Si -0.12 -0.48 3.09; O 2.66 1.06 1.42; N -1.72 2.76 -0.51; N 2.77 -1.72 0.61; Si 1.54 -2.81 1.26; Si -0.22 1.98 2.82; N 3.14 0.50 -1.37"}}}, "+1": {"mean_from_its_crystal_eV": {"r²SCAN": -1.48, "r²SCAN+rVV10": -1.57, "PBEsol": -1.51}, "mean_from_the_free_atom_eV": {"r²SCAN": -3.06, "r²SCAN+rVV10": -3.19, "PBEsol": -3.19, "HSE06": -3.16, "DD-PBE0": -3.21}, "r²SCAN_lowest_sites": {"cell 1": {"from_its_crystal_eV": -1.45, "charge_correction_in_that_eV": 0.3, "film's_bonds_changed": "none", "neighbours_Å": "O 1.96, O 1.96, N 2.12, N 2.52", "guest's_Bader_charge_e": 0.92, "cell's_moment_μB": 0, "atoms_within_3.6_Å_of_the_guest_xyz": "O -0.21 1.94 0.18; O 0.11 -1.67 1.02; N -2.10 0.31 0.01; N -1.14 -1.75 -1.41; Si -1.14 -2.48 0.24; Si -1.93 2.00 0.02; Si -2.37 -0.50 -1.53; O 1.56 -1.34 -2.30; Si 0.45 2.80 1.43; N -1.69 0.40 -2.79; Si 0.12 -1.97 -2.75; Si 0.86 -2.28 2.39; Si -3.39 -0.65 0.63; O -0.71 2.43 2.49; N -2.63 -2.14 1.17"}, "cell 2": {"from_its_crystal_eV": -1.93, "charge_correction_in_that_eV": 0.29, "film's_bonds_changed": "none", "neighbours_Å": "O 1.86, N 2.15, N 2.18, O 2.48, O 2.51", "guest's_Bader_charge_e": 0.91, "cell's_moment_μB": 0, "atoms_within_3.6_Å_of_the_guest_xyz": "O 0.31 -1.57 -0.95; N -1.64 1.14 0.78; N 2.03 0.27 -0.75; O 1.50 0.99 1.71; O -0.66 1.66 -1.76; Si 2.17 -1.59 -0.89; Si -1.79 2.19 -0.68; Si 2.66 1.16 0.58; Si -3.20 0.41 0.33; Si -1.45 1.74 2.42; Si 2.42 0.87 -2.26; N 2.46 -2.32 0.66; Si 0.25 -2.73 -2.10"}, "cell 3": {"from_its_crystal_eV": -1.06, "charge_correction_in_that_eV": 0.29, "film's_bonds_changed": "none", "neighbours_Å": "N 1.96, O 1.99, N 2.15, O 2.21, N 2.44", "guest's_Bader_charge_e": 0.89, "cell's_moment_μB": 0, "highest_filled_level": {"over_the_film's_valence_edge_eV": -1.22, "share_on_the_guest": 0.03}, "atoms_within_3.6_Å_of_the_guest_xyz": "N -0.22 1.94 0.07; O -0.99 -1.19 1.24; N 0.30 0.39 -2.09; O 0.90 0.24 2.00; N 2.39 -0.46 -0.18; Si -0.60 -0.13 2.48; Si -0.31 2.03 -1.57; Si 1.88 -0.31 -1.78; Si 2.40 -0.19 1.56; O -1.54 1.17 2.27; Si -1.35 2.43 1.16; N 0.82 -2.97 -0.12; Si 2.39 -2.25 0.10; N -0.77 -2.20 -2.34; Si -0.31 -0.77 -3.25; O 1.80 -1.95 -2.16; Si -1.91 -2.56 1.30"}}}}, "doubts": ["Some of these results are doubtful; see the notes after them."], "notes_on_the_results": {"doubts": ["At charge 0 in cell 2, the program questions the state or energy in r²SCAN, r²SCAN+rVV10 and PBEsol (unconfirmed_state).", "At charge 0 in cell 2, the guest binds to or undoes a flaw of the cell's own (O with 3 bonds), which may hold some of the charge, and may be rarer in a real film.", "At charge 0 in cell 3, in r²SCAN, r²SCAN+rVV10, PBEsol, HSE06 and DD-PBE0, much of the spin lies in the film, away from the guest.", "At charge 0 in cell 3, the guest binds to or undoes a flaw of the cell's own (N with 2 bonds), which may hold some of the charge, and may be rarer in a real film.", "At charge +1 in cell 3, the guest binds to or undoes a flaw of the cell's own (N with 2 bonds), which may hold some of the charge, and may be rarer in a real film."]}, "run_times": ["the guest's starting places, by geometry alone, 3 runs: 10 to 11 s each on 4 vCPUs (Intel Xeon).", "relaxations with a learned potential, and not DFT, 12 runs (111 atoms): 4 to 30 s each on one shared H100.", "relaxations at each charge, in r²SCAN at the searches' cutoff, in our DFT code, 3 runs (111 atoms): 402 to 631 s each on 8 vCPUs (AMD EPYC).", "relaxations at each charge, in r²SCAN at the searches' cutoff, in our DFT code, 2 runs (111 atoms): 122 to 206 s each on 4 vCPUs (AMD EPYC 9755).", "single points in r²SCAN, then r²SCAN+rVV10, then PBEsol, with the search for lower states, in our DFT code, 9 runs (110 to 111 atoms): 54 to 348 s each on 8 vCPUs (AMD EPYC, Intel Xeon).", "single points in HSE06, then DD-PBE0, with the search for lower states, in our DFT code, 9 runs (110 to 111 atoms): 12 to 50 s each on one H200.", "relaxations of the film with the guest taken out, in r²SCAN at the searches' cutoff, in our DFT code, 3 runs (110 atoms): 81 to 143 s each on 4 vCPUs (AMD EPYC).", "single points in r²SCAN, with the search for lower states, in our DFT code, 2 runs (110 atoms): 42 to 51 s each on 8 vCPUs (AMD EPYC, Intel Xeon).", "the free atom in r²SCAN, in our DFT code (1 atoms): 29 s on 8 vCPUs (AMD EPYC).", "the free atom in r²SCAN+rVV10, in our DFT code (1 atoms): 35 s on 8 vCPUs (AMD EPYC).", "the free atom in PBEsol, in our DFT code (1 atoms): 17 s on 8 vCPUs (AMD EPYC).", "the free atom in HSE06, in our DFT code (1 atoms): 22 s on 8 vCPUs (AMD EPYC).", "the free atom in DD-PBE0, in our DFT code (1 atoms): 23 s on 8 vCPUs (AMD EPYC).", "the guest's own crystal, relaxed in r²SCAN, in our DFT code (1 atoms): 8 s on 8 vCPUs (AMD EPYC).", "the guest's own crystal, relaxed in r²SCAN+rVV10, in our DFT code (1 atoms): 10 s on 8 vCPUs (AMD EPYC).", "the guest's own crystal, relaxed in PBEsol, in our DFT code (1 atoms): 7 s on 8 vCPUs (AMD EPYC)."]}